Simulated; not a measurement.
{"formula": "Ag3PO4", "space_group": "P-43n", "property": "a calculation that gave no result", "of": {"calculation": "band gap's change with temperature"}, "method": {"name": "the non-adiabatic theory of Allen, Heine and Cardona, with r²SCAN's electrons and harmonic phonons from displaced atoms in a supercell", "program": "VASP 6.6.1, and our DFT code for the ground state and the response to a field"}, "notes": ["The remaining notes are on the crystal's structure and ground state.", "A real form can lie above another if it is made at high pressure or temperature. DFT can also misrank two forms, as r²SCAN puts rutile above anatase, and hcp Co above bcc.", "r²SCAN puts Cu's and Ag's filled d levels too high, so such a compound's gap is typically 0.8 to 1.5 eV too narrow, and can close."], "caution": "The crystal's structure or ground state is in some doubt; see the notes after the results.", "structure": {"cell": {"a": 6.019}, "sites": [["Ag", "6c", 0.25, 0.5, 0], ["P", "2a", 0, 0, 0], ["O", "8e", 0.1488, 0.1488, 0.1488]], "relaxed_in": "r²SCAN", "starting_structure": "a measured one from the Crystallography Open Database"}, "ground_state": {"method": "r²SCAN", "program": "our DFT code", "energy_above_hull_meV_per_atom": 12, "magnetic_order": "none"}, "notes_on_the_results": {"notes": ["In r²SCAN it has an imaginary phonon, of 1i meV, away from Γ, so there are no harmonic vibrations to average over. So soft a mode depends on the functional and the meshes, and needn't mean that the crystal distorts.", "The remaining notes are on the crystal's structure and ground state.", "The crystal lies 12 meV per atom above another structure of this formula, one built by analogy with a form of Ag₃VO₄, in space group C2/c."]}, "run_times": {"this_calculation": ["Our DFT code, r²SCAN DFPT permittivity and Born charges with their ground state (16 atoms, 256 k-points, 256-point k-mesh for the field's response in a reduced basis): 4.2 min on 16 vCPUs (AMD EPYC).", "The learned potential PET-OMAD, relaxation, and quasi-harmonic phonons in supercells (16-atom unit cell): 2.8 min on 4 vCPUs (AMD EPYC).", "The learned potential PET-MAD, relaxation, and quasi-harmonic phonons in supercells (16-atom unit cell): 3.2 min on 4 vCPUs (AMD EPYC)."]}}